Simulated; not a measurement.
{"formula": "Tl3Nd2SmSe6", "space_group": "C2/m", "property": "band gap", "method": {"name": "HSE06, without phonons or spin–orbit coupling, but for the values that name the coupling", "program": "our DFT code", "known_error": "In our tests on six semiconductors with 4f electrons in the core, HSE06's gap was narrower than the measured one, mostly an edge of absorption, by 0.35 eV on average and by up to 0.6."}, "notes": ["HSE06's band edges were sought on its k-mesh, at points where the ground state's bands lie at or near their edges, and where its own levels pointed to a narrower gap. So a place that symmetry doesn't fix is usually taken from those bands, and is only rough.", "Real 4f levels can lie within the gap, and absorb light below it.", "Coordinates of k are in the reciprocal axes of the conventional cell.", "The remaining notes are on the crystal's structure and ground state.", "Nd and Sm are calculated as trivalent, with their 4f electrons held in the core, so those moments and levels are left out. Their PAW files are pslibrary's, regenerated with an added f projector that was set by agreement with VASP.", "Sm's empty 4f level may really lie below the conduction band, and narrow the gap.", "The ground state's values with spin–orbit coupling are our DFT code's without it, plus the changes that VASP finds in r²SCAN, since our DFT code can't add it with our PAW files that hold 4f electrons in the core."], "structure": {"cell": {"a": 7.374, "b": 12.772, "c": 8.054, "beta": 107.77}, "sites": [["Tl", "2a", 0, 0, 0], ["Tl", "4g", 0, 0.3326, 0], ["Nd", "4h", 0, 0.1666, 0.5], ["Sm", "2d", 0, 0.5, 0.5], ["Se", "4i", 0.2412, 0, 0.7132], ["Se", "8j", 0.2357, 0.3351, 0.7123]], "relaxed_in": "r²SCAN+rVV10", "starting_structure": "a calculated one from the Alexandria database"}, "values": {"band_gap_eV": 1.65, "gap_type": "indirect", "valence_top_at": "zone-boundary point k = (0, 0, 0.5)", "conduction_bottom_at": "zone-boundary point k = (0.5, 0.5, −0.5)", "least_direct_gap_eV": 2.37, "least_direct_gap_at": "near k = (0, 0.11, 0.5)", "band_gap_with_spin_orbit_eV": 1.61, "least_direct_gap_with_spin_orbit_eV": 2.19}, "ground_state": {"method": "r²SCAN+rVV10", "program": "our DFT code", "energy_above_hull_meV_per_atom": 0, "band_gap_eV": 1.34, "band_gap_with_spin_orbit_eV": 1.3, "magnetic_order_without_4f_moments": "none"}, "notes_on_the_results": {"notes": ["The gap with spin–orbit coupling is HSE06's, less the 0.04 eV that the coupling takes from the gap in VASP's r²SCAN on this structure. That is only an estimate. The least direct gap with it is estimated in the same way. The coupling can't be added in our DFT code, since our PAW files with 4f electrons in the core are only scalar-relativistic."]}, "run_times": {"this_property": ["Our DFT code, HSE06 single point with band energies (12 atoms, 45 k-points, bands at 7 k-points): 7.0 min on 16 vCPUs (Intel Xeon)."]}}